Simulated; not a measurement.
{"property": "adsorption energy beyond DFT", "adsorbate": "HBr", "adsorbate_name": "hydrogen bromide", "adsorbate_formula": "HBr", "surface": "bare monoclinic HfO₂(-111)", "series": ["Adsorption of the hydrides of Ge, As, Se and Br on bare monoclinic HfO₂(-111), changing the element", "Adsorption of the hydrogen halides on bare monoclinic HfO₂(-111), changing the halogen", "Adsorption of HBr on bare oxides, changing the oxide", "Adsorption of HBr on bare HfO₂, changing its form and face", "Adsorption of HBr on monoclinic HfO₂(-111), changing how the surface is ended"], "definition": "The energy of the slab with one adsorbate, less those of the relaxed clean slab and the free adsorbate, so that a negative one means binding. It has no zero-point, thermal or spin–orbit term.", "slab": "The slab was cut from the bulk crystal, with 3 trilayers, of which the lowest is held. Its back is bare and relaxed. Its cell has 72 O and 36 Hf, and one adsorbate on one side, which is 0.76 per nm².", "structures": "A value beyond DFT is from single points on r²SCAN+rVV10's lattice and structures, and not at its own minimum. The structure with the adsorbate is the lowest found in which it stays whole, from poses that learned potentials proposed. Its Br is bonded to 1 Hf of the surface.", "methods": {"RPA": "Exact exchange and the RPA's correlation on PBEsol's orbitals, with PAW, cutoffs of 570 eV for the orbitals and 200 eV for the response, and the DFT code's own corrections for that cutoff and for the mesh. It takes the whole slab, without spin, in a cell 22 Å high, with the Γ point, and the free adsorbate in a box. rSE adds renormalised single excitations.", "the functionals": "Plane-wave PAW DFT, with a dipole correction and Gaussian smearing of 0.01 eV, extrapolated to none. r²SCAN+rVV10 relaxed the slabs at a cutoff of 570 eV with the Γ point. rev-vdW-DF2, RPBE-D3, HSE06-D3 and ωB97M-V are self-consistent single points on those structures, at 510 eV (570 for ωB97M-V). D3 is the dftd3 library's, with zero damping for RPBE and Becke–Johnson damping for HSE06. The free adsorbate is in a box, at Γ. The DFT code's cutoffs are the middle of a smooth edge, and its single points have its search for lower electronic states. The slab's runs have no spin, and that with the adsorbate was tested for a magnetic state."}, "known_errors": {"beyond DFT": "This sort of face and adsorbate is unchecked against measurements. Against 13 measured energies of small molecules on bare TiO₂, RPA+rSE erred by 0.23 eV (29%) on average, nearly all by binding too strongly, which missed our marks; RPA erred by 0.06 eV (8%) on average, which met our marks; r²SCAN+rVV10 erred by 0.14 eV (18%) in the same cases. rSE can overshoot in bonds to a metal with an empty d shell. In 76 adsorptions on covalent faces, mostly weak ones (with a median of 0.4 eV), correcting a cluster to CCSD(T) moved RPA+rSE by 0.03 eV (6%) on average, and the RPA alone lay 0.09 eV (17%) from the result. In tests of convergence alone, a finer mesh or a higher response cutoff moved the RPA by 0.01 eV (1%) on average.", "the functionals": "Against 25 measured energies of small molecules on bare MgO, TiO₂ and ZnO, r²SCAN+rVV10 passed our check. It missed them by 0.12 eV on average (20% of their mean), always binding too strongly, and changes between like cases by 0.08 eV (23%). The other methods' errors in the energies were 9% in rev-vdW-DF2, 17% in RPBE-D3, 24% in HSE06-D3 and 19% in ωB97M-V. None of those adsorbates had Br, so this case counts as unchecked. In 76 adsorptions of molecules on silicon and, less often, its oxide and nitride, mostly weak ones, the mean differences from our values corrected to CCSD(T) were 8% (0.05 eV) for r²SCAN+rVV10, 10% for rev-vdW-DF2, 12% for ωB97M-V, 15% for RPBE-D3 and 17% for HSE06-D3. In 70 random cases, two searches that were at least as thorough as this one differed by over 0.05 eV in five (by up to 1.2 eV, or about 50%), and in a sixth only one of them found a minimum with the molecule whole. So a lower structure is missed in a few per cent or more. In 25 cases, 1.3 to 2 times the area moved the energy by 0.02 eV on average (1%), and 0.19 at most. In 27 cases on nine crystalline faces, a slab half as thick again moved it by 0.01 eV on average (1%) and 0.08 at most, but on rutile TiO₂(110) the thickness moved it by up to 0.3 eV (12%)."}, "notes": ["In r²SCAN+rVV10 the search also met a lower product of a reaction, so the whole adsorbate is at best metastable."], "adsorption_energy_eV": {"RPA+rSE": -0.51, "RPA": -0.4, "r²SCAN+rVV10": -0.5, "rev-vdW-DF2": -0.41, "RPBE-D3": -0.36, "HSE06-D3": -0.53, "ωB97M-V": -0.51}, "agreement": "All the methods agree on the sign.", "parts_of_RPA+rSE_eV": {"without_correlation": 0.16, "RPA_correlation": -0.56, "single_excitations": -0.11}, "structure": {"about": "In Å, from the slab's nearest atom, with z along the outward normal.", "cell_ang": [[11.87, 0.0, 0.0], [-4.945, 11.033, 0.0], [0.0, 0.0, 26.0]], "adsorbate": ["Br 0.77 0.36 2.93", "H 0.31 -0.91 3.40"], "nearest_atoms_of_the_slab": ["Hf 0.00 0.00 0.00", "O -1.20 -1.56 0.68", "O -0.60 2.09 0.55", "O 2.02 0.57 -0.11", "O 1.24 -1.75 0.18", "O 2.11 3.02 1.12", "Hf -0.05 -3.43 0.21", "O 1.47 -4.30 1.12", "Hf 3.15 -1.22 -0.34", "Hf 3.21 2.24 -0.32"]}, "run_times": ["the RPA on PBEsol's orbitals, in the DFT code, 2 runs (108 to 110 atoms): 71 to 72 s each on one H200.", "the RPA on PBEsol's orbitals, for the free adsorbate, in the DFT code (2 atoms): 16 s on one H200."]}